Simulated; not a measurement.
{"property": "core-level binding energies and their shifts (XPS)", "surface": "bare Ti(0001)", "species": "SiMe3(NHSiMe3) (hexamethyldisilazane), after a reaction on the surface. It is split into C6H12NSi2 (bonded to the surface's Ti) and 7 × H (bonded to the surface's Ti). Within the adsorbate 6 C–H and 1 N–H bonds opened.", "structure_from": "r²SCAN+rVV10 in our DFT code relaxed it, after a search with a learned potential. That search was for the whole adsorbate and met this product on the way, so other products may lie lower, and the barrier to it wasn't calculated. In that functional it lies at -7.98 eV from the clean slab and the free adsorbate.", "series": ["Core levels of the products of the adsorption of trimethylsilyl compounds, Me3SiX, on bare Ti(0001), changing the group X", "Core levels of the products of the adsorption of SiMe3(NHSiMe3) on the close-packed faces of bare metals, changing the metal"], "slab": "The slab was cut from the bulk crystal, with 4 atomic layers. The lowest 2 are held at the bulk's places. Here its cell has 64 Ti, 2 Si, 6 C, 19 H and N in all, on 1.19 nm², which makes 0.84 of the added species per nm². This slab's lowest state is magnetic in r²SCAN+rVV10, and more weakly so in RPBE, which wasn't checked against a measurement.", "definition": "A binding energy is the energy that takes one electron out of that atom's core shell, with the other electrons relaxed and the nuclei held, as in the main line of an X-ray photoelectron spectrum (XPS). It counts from the Fermi level. For a shift from a gas, the clean face's work function is added. A shift is this line less the other, so that a positive one is a higher binding energy. Its initial-state part is the change in the depth of the shell's Kohn–Sham level without a hole, and its final-state part is the rest, which is negative where the hole is better screened. Satellites, multiplets and vibrations are left out.", "method": "Plane-wave PAW DFT in VASP 6.6.1, in r²SCAN, RPBE and PBEsol, all on that one structure, with a cutoff of 450 eV, real-space projectors, Gaussian smearing of 0.15 eV, a Γ-centred 3×3 mesh, and the Coulomb kernel cut off across the vacuum. The PAW files are Ti_sv, Si_GW, C, H and N_GW. Each energy is the difference of two self-consistent total energies, with and without the hole (ΔSCF). The hole is spherical and has no spin, and the rest of the core is frozen. The runs have no spin. The electron goes to the Fermi level. Our own classical correction, for a charge and its mirror image with the calculated dipole, takes out the repulsion of the hole's periodic images. Charges are Bader's, from critic2, and count the hole's own. They're only a rough guide to a shift, since a hole makes its atom's basin swell, and the border between two atoms of one element moves easily. So a species' gain of Bader electrons overstates what the hole draws from the slab, most of all where its atom is bonded to the surface. A bond here is a distance within about 0.4 Å of the sum of two covalent radii. For H that is 0.3 Å, so a line's fragment may be named without an H that bridges to the surface.", "scale": "The calculation gives only differences, so each functional is made to match one measured line of each element, which no shift depends on: Si 2p3/2 at 107.1 eV in SiH4 gas (our estimate from the 107.3 eV that Ozaki et al., 2016 give for Si 2p, which we take for the doublet's centre); N 1s at 405.52 eV in NH3 gas (as given by Jana and Herbert, 2023); C 1s at 290.84 eV in CH4 gas (as given by Wang and Chong, 2025); Ti 2p3/2 at 453.8 eV from the Fermi level in titanium (as given by the X-Ray Data Booklet).", "known_errors": "Our lab check was on faces of metals, clean and with atoms or small molecules. r²SCAN missed 19 measured shifts of the substrate's own top atoms by 0.07 eV on average, or 20% of their mean size (RPBE by 0.06 eV and PBEsol by 0.06 eV), and by 0.1 at most, and had the right sign in 15 of the 15 of 0.2 eV or more. It missed 34 binding energies by 0.20 eV on average, or 0.05% (RPBE by 0.26 eV and PBEsol by 0.27 eV), and by 0.7 at most. In a change of those from one species or surface to another it missed by 0.29 eV, or 23% of the changes' mean size. That met our own marks. It had no case like this one, with such a species on this sort of substrate, so these values' errors may be larger. On the molecules by which we chose the PAW files, r²SCAN's shifts differed on average from those of all-electron PySCF, whose whole core relaxes, by 0.18 eV for Si (7%; 6 molecules; 0.11 eV in the final-state part alone), 0.04 eV for N (1%; 8 molecules; 0.02 eV in the final-state part alone), 0.05 eV for C (1%; 10 molecules; 0.03 eV in the final-state part alone) and 0.09 eV for Ti (3%; 3 molecules; 0.10 eV in the final-state part alone). In tests on Al, Cu or Ru, a line moved by 0.02 eV on average and 0.07 at most with the holes twice as far apart, at the same coverage (6 holes, in PBEsol); by 0.01 eV on average and 0.02 at most with a finer k-mesh (6 holes, in PBEsol); by 0.04 eV on average and 0.14 at most with a cutoff of 600 eV and exact projectors (6 holes, in r²SCAN). At the top of a tall species the holes' distance moved one by 0.11 eV. No thicker slab of a metal was tested. No shift of a surface species from a free molecule was checked against measurements, and such a one also has the error of the face's vacuum level. The lines are for this coverage, and include the field of the species in the other cells. In three PBEsol tests outside metals, a quarter of the coverage moved a line by 0.14 to 0.37 eV, or 14 to 27% of the species' change to the vacuum level. A line also depends on its structure: bonds 0.02 Å shorter moved one molecule's Hf 4f by 0.22 eV.", "not_calculated": "The lines of 4 further sorts of atom in or beside the species.", "substrate": {"about": "Its own lines are of a hole in a supercell of 96 atoms of the bulk crystal, at the slab's calculated lattice. The scales' crystals have lattices of their own, so even a pure metal's line can differ a little from the one that sets its scale.", "binding_energy_eV": {"Ti 2p3/2": {"r²SCAN": 453.73, "RPBE": 453.73, "PBEsol": 453.73}}, "clean_face's_work_function_eV": {"r²SCAN": 4.56, "RPBE": 4.31, "PBEsol": 4.49}, "work_function_with_the_species_in_r²SCAN_eV": 3.62}, "lines": [{"line": "Si 2p3/2", "atom": "Si1", "which_is": "Si in C6H12NSi2, bonded to N and 3 C", "atoms_like_it_with_itself": 2, "bond_lengths_ang": {"N": [1.78], "C": [1.83, 1.87, 1.88]}, "height_over_the_clean_face's_outermost_heavy_atom_ang": 2.7, "binding_energy_eV": {"r²SCAN": 100.63, "RPBE": 100.6, "PBEsol": 100.6}, "shifts": [{"from": "free SiMe3(NHSiMe3)'s Si bonded to N and 3 C", "eV": {"r²SCAN": -0.7, "RPBE": -0.9, "PBEsol": -0.79}, "initial-state_part_in_r²SCAN_eV": 1.57, "final-state_part_in_r²SCAN_eV": -2.27}], "in_r²SCAN": {"bader_charge_without_and_with_the_hole_e": [2.83, 2.07], "species'_gain_of_bader_electrons_with_the_hole": 0.66, "range_of_the_like_atoms'_initial-state_shifts_from_this_one_eV": [0.0, 0.09], "correction_for_the_hole's_images_already_included_eV": -0.03}}, {"line": "N 1s", "atom": "N2", "which_is": "N in C6H12NSi2, bonded to 2 Si, and to 3 Ti of the surface", "atoms_like_it_with_itself": 1, "bond_lengths_ang": {"Si": [1.78, 1.79], "surface Ti": [2.13, 2.25, 2.27]}, "height_over_the_clean_face's_outermost_heavy_atom_ang": 1.7, "binding_energy_eV": {"r²SCAN": 397.3, "RPBE": 397.32, "PBEsol": 397.51}, "shifts": [{"from": "free SiMe3(NHSiMe3)'s N bonded to H and 2 Si", "eV": {"r²SCAN": -1.25, "RPBE": -1.39, "PBEsol": -1.19}, "initial-state_part_in_r²SCAN_eV": 1.86, "final-state_part_in_r²SCAN_eV": -3.11}], "in_r²SCAN": {"bader_charge_without_and_with_the_hole_e": [-2.14, -1.69], "species'_gain_of_bader_electrons_with_the_hole": 0.66, "correction_for_the_hole's_images_already_included_eV": -0.01}}, {"line": "C 1s", "atom": "C3", "which_is": "C in C6H12NSi2, bonded to H and Si, and to 3 Ti of the surface", "atoms_like_it_with_itself": 3, "bond_lengths_ang": {"H": [1.11], "Si": [1.83], "surface Ti": [2.15, 2.17, 2.18]}, "height_over_the_clean_face's_outermost_heavy_atom_ang": 1.6, "binding_energy_eV": {"r²SCAN": 282.24, "RPBE": 282.38, "PBEsol": 282.56}, "shifts": [{"from": "free SiMe3(NHSiMe3)'s C bonded to 3 H and Si", "eV": {"r²SCAN": -2.79, "RPBE": -2.86, "PBEsol": -2.58}, "initial-state_part_in_r²SCAN_eV": 0.88, "final-state_part_in_r²SCAN_eV": -3.67}], "in_r²SCAN": {"bader_charge_without_and_with_the_hole_e": [-1.64, -1.78], "species'_gain_of_bader_electrons_with_the_hole": 0.75, "range_of_the_like_atoms'_initial-state_shifts_from_this_one_eV": [-0.05, 0.01], "correction_for_the_hole's_images_already_included_eV": 0.0}}, {"line": "C 1s", "atom": "C4", "which_is": "C in C6H12NSi2, bonded to 3 H and Si", "atoms_like_it_with_itself": 2, "bond_lengths_ang": {"H": [1.09, 1.09, 1.09], "Si": [1.87]}, "height_over_the_clean_face's_outermost_heavy_atom_ang": 4.1, "doubt": "With a hole in every cell the work function is under 2 eV, so the species probably draws too many electrons. In one such test, putting the holes twice as far apart cut those by 30%, and the line by 0.11 eV. The hole draws much of an electron from the slab, although it lies over 4 Å above the surface. That state may be weak in a spectrum, whose main line would then lie higher.", "binding_energy_eV": {"r²SCAN": 284.44, "RPBE": 284.48, "PBEsol": 284.44}, "shifts": [{"from": "free SiMe3(NHSiMe3)'s C bonded to 3 H and Si", "eV": {"r²SCAN": -0.59, "RPBE": -0.77, "PBEsol": -0.71}, "initial-state_part_in_r²SCAN_eV": 1.13, "final-state_part_in_r²SCAN_eV": -1.72}], "in_r²SCAN": {"bader_charge_without_and_with_the_hole_e": [-0.75, -1.38], "species'_gain_of_bader_electrons_with_the_hole": 0.55, "correction_for_the_hole's_images_already_included_eV": -0.12}}, {"line": "C 1s", "atom": "C5", "which_is": "C in C6H12NSi2, bonded to 3 H and Si", "atoms_like_it_with_itself": 1, "bond_lengths_ang": {"H": [1.09, 1.09, 1.09], "Si": [1.86]}, "height_over_the_clean_face's_outermost_heavy_atom_ang": 4.2, "doubt": "With a hole in every cell the work function is under 2 eV, so the species probably draws too many electrons. In one such test, putting the holes twice as far apart cut those by 30%, and the line by 0.11 eV. The hole draws much of an electron from the slab, although it lies over 4 Å above the surface. That state may be weak in a spectrum, whose main line would then lie higher.", "binding_energy_eV": {"r²SCAN": 284.76, "RPBE": 284.77, "PBEsol": 284.76}, "shifts": [{"from": "free SiMe3(NHSiMe3)'s C bonded to 3 H and Si", "eV": {"r²SCAN": -0.27, "RPBE": -0.47, "PBEsol": -0.38}, "initial-state_part_in_r²SCAN_eV": 1.56, "final-state_part_in_r²SCAN_eV": -1.83}], "in_r²SCAN": {"bader_charge_without_and_with_the_hole_e": [-0.74, -1.38], "species'_gain_of_bader_electrons_with_the_hole": 0.64, "correction_for_the_hole's_images_already_included_eV": -0.12}}, {"line": "Ti 2p3/2", "atom": "Ti6", "which_is": "surface Ti bonded to 2 H and 9 Ti, and to C and N of the species", "atoms_like_it_with_itself": 2, "bond_lengths_ang": {"H": [1.95, 1.97], "Ti": "2.83 to 3.11", "species C": [2.15], "species N": [2.25]}, "height_over_the_clean_face's_outermost_heavy_atom_ang": 0.3, "binding_energy_eV": {"r²SCAN": 454.1, "RPBE": 454.11, "PBEsol": 454.09}, "shifts": [{"from": "the substrate's own line", "eV": {"r²SCAN": 0.38, "RPBE": 0.37, "PBEsol": 0.35}, "initial-state_part_in_r²SCAN_eV": 0.48, "final-state_part_in_r²SCAN_eV": -0.1}], "in_r²SCAN": {"bader_charge_without_and_with_the_hole_e": [1.08, 0.52], "correction_for_the_hole's_images_already_included_eV": 0.0}}, {"line": "Ti 2p3/2", "atom": "Ti7", "which_is": "surface Ti bonded to 2 H and 11 Ti", "atoms_like_it_with_itself": 1, "bond_lengths_ang": {"H": [1.79, 1.81], "Ti": "2.68 to 3.79"}, "height_over_the_clean_face's_outermost_heavy_atom_ang": -0.3, "binding_energy_eV": {"r²SCAN": 453.29, "RPBE": 453.36, "PBEsol": 453.35}, "shifts": [{"from": "the substrate's own line", "eV": {"r²SCAN": -0.43, "RPBE": -0.37, "PBEsol": -0.39}, "initial-state_part_in_r²SCAN_eV": -0.46, "final-state_part_in_r²SCAN_eV": 0.03}], "in_r²SCAN": {"bader_charge_without_and_with_the_hole_e": [0.29, -0.35], "correction_for_the_hole's_images_already_included_eV": 0.0}}, {"line": "Ti 2p3/2", "atom": "Ti8", "which_is": "surface Ti bonded to 2 H and 9 Ti, and to 2 C of the species", "atoms_like_it_with_itself": 1, "bond_lengths_ang": {"H": [1.93, 1.95], "Ti": "2.84 to 3.25", "species C": [2.13, 2.14]}, "height_over_the_clean_face's_outermost_heavy_atom_ang": 0.5, "binding_energy_eV": {"r²SCAN": 454.06, "RPBE": 454.06, "PBEsol": 454.02}, "shifts": [{"from": "the substrate's own line", "eV": {"r²SCAN": 0.34, "RPBE": 0.32, "PBEsol": 0.28}, "initial-state_part_in_r²SCAN_eV": 0.3, "final-state_part_in_r²SCAN_eV": 0.04}], "in_r²SCAN": {"bader_charge_without_and_with_the_hole_e": [1.22, 0.67], "correction_for_the_hole's_images_already_included_eV": 0.0}}, {"line": "Ti 2p3/2", "atom": "Ti9", "which_is": "surface Ti bonded to 2 H and 9 Ti, and to C of the species", "atoms_like_it_with_itself": 2, "bond_lengths_ang": {"H": [1.98, 2.0], "Ti": "2.78 to 3.05", "species C": [2.14]}, "height_over_the_clean_face's_outermost_heavy_atom_ang": 0.2, "binding_energy_eV": {"r²SCAN": 453.96, "RPBE": 453.98, "PBEsol": 453.97}, "shifts": [{"from": "the substrate's own line", "eV": {"r²SCAN": 0.23, "RPBE": 0.25, "PBEsol": 0.24}, "initial-state_part_in_r²SCAN_eV": 0.29, "final-state_part_in_r²SCAN_eV": -0.06}], "in_r²SCAN": {"bader_charge_without_and_with_the_hole_e": [0.8, 0.19], "range_of_the_like_atoms'_initial-state_shifts_from_this_one_eV": [0.0, 0.19], "correction_for_the_hole's_images_already_included_eV": 0.0}}], "agreement_of_the_functionals": {"shifts_whose_sign_they_agree_on": 9, "shifts_whose_sign_they_disagree_on": 0, "their_mean_span": "0.14 eV, or 17% of the shifts' mean size"}, "clean_face's_top_atoms'_binding_energies_in_r²SCAN_eV": ["Ti bonded to 9 Ti, 0.0 Å deep: 453.67", "Ti bonded to 12 Ti, 2.2 Å deep: 453.67"], "structure": {"about": "In Å, with z along the outward normal. The atoms with lines are numbered, and the rest of the species and the slab's nearest atoms follow.", "cell_ang": [[11.71, 0.0, 0.0], [-5.855, 10.141, 0.0], [0.0, 0.0, 22.0]], "atoms": ["Si1 0.00 0.00 0.00", "N2 1.41 0.16 -1.08", "C3 -1.38 0.25 -1.18", "C4 0.00 1.34 1.31", "C5 3.07 -0.42 1.49", "Ti6 0.02 1.33 -2.41", "Ti7 -4.39 -1.35 -3.06", "Ti8 4.54 -1.43 -2.28", "Ti9 2.93 -3.74 -2.59", "H 0.15 2.32 0.86", "H -0.97 1.35 1.81", "H 0.77 1.18 2.07", "H -2.21 0.56 -0.51", "C -0.13 -1.67 0.86", "H -1.19 -1.82 1.07", "H 0.40 -1.72 1.81", "H 0.20 -2.50 0.23", "C 4.30 0.37 -1.14", "Si 2.90 -0.52 -0.37", "C 2.92 -2.17 -1.13", "H 4.96 0.79 -0.36", "H 3.09 0.62 1.81", "H 2.30 -0.95 2.05", "H 4.03 -0.87 1.73", "H 2.84 -2.97 -0.37", "H -3.23 -0.66 -1.89", "H -5.49 -0.59 -1.83", "H -1.47 2.40 -1.77", "H 4.69 -3.30 -1.75", "H 1.43 2.50 -1.70", "H 1.16 -3.20 -1.87", "Ti 1.42 -1.40 -2.52", "Ti 2.87 1.35 -2.36", "H 4.40 2.40 -1.84", "Ti -1.60 -1.32 -2.67", "Ti -2.80 1.17 -2.55", "Ti 5.71 1.15 -2.60", "Ti -5.97 -0.44 -5.02", "Ti -4.38 -3.06 -5.13", "Ti -2.89 -0.37 -5.07", "Ti -2.98 -3.83 -2.79", "Ti 4.35 -2.91 -4.95", "Ti 5.91 -3.88 -2.96", "Ti 2.89 -5.42 -4.96", "Ti 1.46 -2.95 -5.03", "Ti 0.01 -0.43 -4.80", "Ti 4.38 -6.30 -2.89", "Ti 1.46 2.02 -4.92", "Ti 1.47 3.87 -2.93"]}, "run_times": ["the ground state of a slab in VASP, in PBEsol and then RPBE and then r²SCAN (92 atoms): 4,149 s on 16 vCPUs (Intel Xeon).", "a core hole of a slab in VASP, in PBEsol and then RPBE and then r²SCAN, 9 runs (92 atoms): 4,148 to 6,411 s each on 16 vCPUs (AMD EPYC, Intel Xeon)."]}